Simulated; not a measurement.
{"formula": "CaIrO4", "space_group": "P2_1", "property": "vacancy", "of": {"defect": "Ir vacancy", "charge": 0}, "method": {"name": "r²SCAN supercell, relaxed in a fixed cell", "program": "dft", "known_error": "In 25 pure metals the vacancy's energy was 0.3 eV from the measured one on average and up to 1.1 eV off; no alloy or metallic compound was checked, and of magnetic compounds only two oxides, whose O vacancies were 0.3 and 0.9 eV too high."}, "notes": ["It is in an antiferromagnetic supercell of 96 atoms that repeats every 10.6 Å.", "In the compound the chemical potential of Ir is at most its element's, and wherever it is lower, the vacancy costs less by as much.", "The values leave out spin–orbit coupling.", "The remaining notes are on the crystal's structure and ground state.", "Without a U, r²SCAN can turn an insulating oxide or halide with moments into a metal.", "The magnetic orders were compared without spin–orbit coupling, which is strong on Ir, and can change which is lowest.", "r²SCAN can give a metal moments that are too large, or that the real one lacks, and can choose the wrong order."], "caution": "The crystal's structure or ground state is in some doubt; see the notes after the results.", "values": {"formation_energy_with_its_atom_put_in_its_element_eV": 6.01, "the_same_with_no_atom_moved_eV": 10.49, "element_as": "fcc Ir (space group Fm-3m)", "change_of_net_moment_muB": 1.5}, "structure": {"cell": {"a": 5.324, "b": 4.898, "c": 5.753, "beta": 101.96}, "sites": [["Ca", "2a", 0.2466, 0, 0.0677], ["Ir", "2a", 0.2475, 0.5602, 0.5005], ["O", "2a", 0.0219, 0.87, 0.382], ["O", "2a", 0.1437, 0.4235, 0.191], ["O", "2a", 0.3536, 0.7079, 0.8014], ["O", "2a", 0.4805, 0.2564, 0.616]], "relaxed_in": "r²SCAN", "starting_structure": "a calculated one from the Alexandria database"}, "ground_state": {"method": "r²SCAN", "program": "dft", "energy_above_hull_meV_per_atom": 55, "magnetic_order": "antiferromagnetic"}, "notes_on_the_results": {"notes": ["Relaxing moves the nearest atoms: 6 O by between 0.26 Å inwards and 1.03 Å outwards. The distances that shorten by 0.4 Å or more, to under 3.6 Å, are 1 Ca–O from 2.99 to 2.37 Å, 1 O–O from 2.73 to 1.35 Å, 1 O–O from 3.04 to 1.46 Å, 2 Ca–O from 3.37 to 2.86 Å, 1 Ca–O from 3.86 to 2.87 Å, 1 Ir–O from 3.47 to 2.82 Å and 5 more, which may include new bonds.", "A learned potential (PET-OMat) gave DFT its first guess. It also pushed the atoms around this vacancy to look for other minima, and the lowest that it reached in that way led DFT to a higher form. Also relaxed: the same site from a pushed guess, 0.06 eV higher (its largest move is O's 1.42 Å and its shortest new contact is O–O at 1.31 Å); the same site from the undistorted crystal, 0.61 eV higher (its largest move is O's 1.35 Å and its shortest new contact is O–O at 1.43 Å). Part of that comparison is only on the relaxation's coarser k-points.", "The remaining notes are on the crystal's structure and ground state.", "The crystal's relaxation began in space group P2_1/c with 12 atoms in the primitive cell, and didn't keep that symmetry.", "The pattern of the opposed spins is in doubt, since the order that was lowest in rougher runs seems to lack a change of structure by which the ground state gained.", "Spin–orbit coupling takes the ground state's density of states at the Fermi level from 0.14 to 0.09 per eV per atom."]}, "run_times": {"this_property": ["The learned potential PET-OMat, relaxations of a supercell with a vacancy (95 atoms, 1 defect position): 3.6 min on 16 vCPUs (AMD EPYC).", "r²SCAN relaxation in a fixed cell, 4 runs (16 k-points, spin-polarised): from 1.8 min (96 atoms, 6 steps) to 21 min (95 atoms, 21 steps) on 16 vCPUs, summing to 33 min.", "r²SCAN single point (24 atoms, 480 k-points, spin-polarised): 8 s on one H100 GPU.", "r²SCAN single point (24 atoms, 64 k-points, spin-polarised): 63 s on 4 vCPUs (Intel Xeon Platinum 8488C).", "r²SCAN single point (95 atoms, 16 k-points, spin-polarised): 83 s on 16 vCPUs (AMD EPYC).", "r²SCAN single point, 2 runs (95 atoms, 120 k-points, spin-polarised): 7.1 min each on 32 vCPUs (Intel Xeon).", "Together these used 18 vCPU-hours and 8 s of an H100.", "Its runs, timed or not, include those on the perfect crystal, but not any shared ones behind its element's energy."]}}